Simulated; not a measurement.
{"formula": "K3AsS3", "space_group": "P2_13", "property": "electric field gradients and quadrupole couplings", "method": {"name": "r²SCAN+rVV10", "program": "dft", "known_error": "In our tests on 74 crystals, 83 quadrupole couplings of various elements lay typically 10% from the measured ones, and within 25% four times in five, though small ones can be far off."}, "notes": ["The gradients are for atoms at rest. Vzz is the tensor's principal value of largest size. A coupling is the size of eQVzz/h, for the isotope's tabulated quadrupole moment Q (Stone, IAEA, INDC(NDS)-0833, 2021). A site's number counts its element's sites in the structure's order.", "The remaining notes are on the crystal's structure and ground state.", "The gap in r²SCAN+rVV10 is typically 20 to 30% too narrow, by our tests."], "structure": {"cell": {"a": 9.294}, "sites": [["K", "4a", 0.0742, 0.0742, 0.0742], ["K", "4a", 0.3116, 0.3116, 0.3116], ["K", "4a", 0.8148, 0.8148, 0.8148], ["As", "4a", 0.5248, 0.5248, 0.5248], ["S", "12b", 0.0064, 0.2073, 0.4029]], "relaxed_in": "r²SCAN+rVV10", "starting_structure": "a calculated one from the Materials Project"}, "values": {"sites": {"K1": {"Vzz_1e21_V_per_m2": -0.49, "asymmetry": 0.0, "isotope": "39K", "quadrupole_coupling_size_MHz": 0.708, "highest_NQR_line_MHz": 0.354}, "K2": {"Vzz_1e21_V_per_m2": -0.93, "asymmetry": 0.0, "isotope": "39K", "quadrupole_coupling_size_MHz": 1.36, "highest_NQR_line_MHz": 0.68}, "K3": {"Vzz_1e21_V_per_m2": 0.59, "asymmetry": 0.0, "isotope": "39K", "quadrupole_coupling_size_MHz": 0.854, "highest_NQR_line_MHz": 0.427}, "As": {"Vzz_1e21_V_per_m2": -18.6, "asymmetry": 0.0, "Vzz_axis": "along ⟨111⟩", "isotope": "75As", "quadrupole_coupling_size_MHz": 140, "highest_NQR_line_MHz": 69.9}, "S": {"Vzz_1e21_V_per_m2": 17.1, "asymmetry": 0.1, "isotope": "33S", "quadrupole_coupling_size_MHz": 28.7, "highest_NQR_line_MHz": 14.4}}}, "ground_state": {"method": "r²SCAN+rVV10", "program": "dft", "energy_above_hull_meV_per_atom": 0, "magnetic_order": "none"}, "notes_on_the_results": {"notes": ["Among the atoms of As, Vzz lies along 4 different directions.", "By Löwdin's projections, As's p orbital along the axis of Vzz holds 1.21 electrons, and the two across it 0.84 each on average. These counts move charge from anions to cations, so they compare only between sites with like neighbours, and to about 0.03 electron. In our tests such counts followed large changes of a gradient, but not always those of about 10%."]}, "run_times": {"this_property": ["r²SCAN+rVV10 single point with electric field gradients (28 atoms, 54 k-points): 17 s on 16 vCPUs (AMD EPYC).", "r²SCAN+rVV10 single point (28 atoms, 54 k-points): 20 s on 16 vCPUs (AMD EPYC).", "Together these used 9.9 vCPU-minutes."]}}